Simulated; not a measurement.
{"formula": "Sc2CoPd", "space_group": "Fm-3m", "property": "a calculation that gave no result", "of": {"calculation": "the spins' linear response", "settings": {"transition": "Néel", "functional": "r2SCAN"}}, "method": {"name": "the spins' linear response, for the crystal as relaxed in r²SCAN", "program": "dft"}, "notes": ["The remaining notes are on the crystal's structure and ground state.", "r²SCAN puts the magnetic metals Cr, Fe and Co too low in energy beside many of their compounds, so one that has been made can seem unstable, most of all where that element is among its competing phases.", "r²SCAN can give a metal moments that are too large, or that the real one lacks, and can choose the wrong order."], "structure": {"cell": {"a": 6.471}, "sites": [["Sc", "8c", 0.25, 0.25, 0.25], ["Co", "4a", 0, 0, 0], ["Pd", "4b", 0.5, 0.5, 0.5]], "relaxed_in": "r²SCAN", "starting_structure": "a calculated one from the Alexandria database"}, "ground_state": {"method": "r²SCAN", "program": "dft", "energy_above_hull_meV_per_atom": 50, "magnetic_order": "antiferromagnetic"}, "notes_on_the_results": {"notes": ["The calculation in r²SCAN gave no ordering temperature. The response couldn't be completed, as happens where a moment dies on the finer mesh or the state is unstable, so there are no values.", "The remaining notes are on the crystal's structure and ground state.", "The crystal lies 50 meV per atom above another structure of this formula, one from Alexandria in space group P4/mmm."]}, "run_times": {"this_calculation": ["r²SCAN single point (8 atoms, 108 k-points, spin-polarised, light settings): 6 s on 4 vCPUs (AMD EPYC).", "r²SCAN single point with exchange couplings, stopped by an error (8 atoms, 864 k-points, spin-polarised): 66 s on 16 vCPUs (Intel Xeon).", "Together these used 18 vCPU-minutes."]}}